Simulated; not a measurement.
{"formula": "Y2NiTiO6", "space_group": "P2_1/c", "property": "electronic permittivity and Born charges", "method": {"name": "HSE06 perturbation theory, with the ions held, on the structure from r²SCAN+U (U = 2.4 eV on Ni and 1.4 eV on Ti), in its magnetic order", "program": "dft", "known_error": "In our tests of HSE06 on 15 magnetic insulators, beside four in which it gave no value or didn't finish, the electronic permittivity was typically 6% from the measured one, and no crystal's mean error was much over 10%, except in two compounds of Eu, whose values were 20 and 51% too high."}, "notes": ["The indices and the reflectance, at normal incidence, hold well below the gap and above the vibrations, and the polarisability is by Clausius and Mossotti's relation. A single permittivity is a mean over directions, and the single index and the reflectance follow from the mean electronic permittivity. The principal indices are listed lowest first, and the birefringence is their spread.", "Tensors have x along a and y in the plane of a and b, and a Born tensor is that of the atom at its site's listed position, with a row for each direction of the field. An element's sites are numbered in the structure's order.", "The structure's stability wasn't tested in HSE06.", "The remaining notes are on the crystal's structure and ground state.", "In our tests on oxides of divalent Mn or Ni, the gap in r²SCAN with a U was mostly too narrow, by up to 1.8 eV.", "r²SCAN+U can choose the wrong magnetic order, or give one to a crystal that really has none."], "values": {"electronic_permittivity": 4.62, "refractive_index": 2.15, "principal_refractive_indices": [2.123, 2.158, 2.17], "birefringence": 0.047, "reflectance_below_the_gap": 0.133, "electronic_polarisability_Å3_per_formula_unit": 14.7, "electronic_permittivity_tensor": [[4.63, 0, 0.05], [0, 4.71, 0], [0.05, 0, 4.53]], "born_charges_e": [{"site": "Y", "mean": 3.85, "tensor": [[3.96, 0.21, 0.13], [0.17, 3.94, 0.05], [-0.09, 0.24, 3.64]]}, {"site": "Ni", "mean": 2.21, "tensor": [[2.13, 0.16, -0.13], [-0.06, 2.31, 0.05], [0.19, 0.09, 2.2]]}, {"site": "Ti", "mean": 5.46, "tensor": [[5.46, 0.27, 0.2], [0.15, 5.54, -0.15], [0.07, -0.09, 5.4]]}, {"site": "O1", "mean": -2.54, "tensor": [[-2.96, 0.52, -0.18], [0.57, -2.57, 0.11], [-0.2, 0.02, -2.08]]}, {"site": "O2", "mean": -2.58, "tensor": [[-2.39, -0.62, -0.34], [-0.58, -3.26, -0.48], [-0.25, -0.41, -2.08]]}, {"site": "O3", "mean": -2.57, "tensor": [[-2.4, 0.29, 0.36], [0.36, -2.03, 0.19], [0.4, 0.25, -3.28]]}]}, "structure": {"cell": {"a": 5.277, "b": 5.607, "c": 9.194, "beta": 124.26}, "sites": [["Y", "4e", 0.2286, 0.0702, 0.7481], ["Ni", "2a", 0, 0, 0], ["Ti", "2d", 0.5, 0, 0.5], ["O", "4e", 0.1441, 0.1868, 0.4451], ["O", "4e", 0.256, 0.7047, 0.4388], ["O", "4e", 0.3707, 0.0422, 0.2562]], "relaxed_in": "r²SCAN+U (U = 2.4 eV on Ni and 1.4 eV on Ti)", "starting_structure": "a calculated one from the Alexandria database"}, "ground_state": {"method": "r²SCAN+U", "program": "dft", "energy_above_hull_meV_per_atom": 0, "magnetic_order": "antiferromagnetic"}, "run_times": {"this_property": ["HSE06 single point (40 atoms, 9 k-points, spin-polarised): 87 s on 16 vCPUs (Intel Xeon).", "HSE06 DFPT permittivity and Born charges with their ground state (40 atoms, 9 k-points, further k-points of its own for the field's response, spin-polarised): 12 min on 32 vCPUs (Intel Xeon).", "Together these used 6.8 vCPU-hours."]}}